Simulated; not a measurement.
{"formula": "SrCa8As6", "space_group": "R-3", "property": "point defect", "of": {"defect": "La on Ca's site", "site": ["Ca", "6c", 0, 0, 0.333]}, "method": {"name": "HSE06 supercell at one k-point, with the atoms held where r²SCAN+rVV10 left them after a search in PBEsol, and corrected for its size", "program": "VASP 6.6.1, with our DFT code for the band gap and the permittivities, and pydefect 0.10.1 for the correction"}, "notes": ["Charges from +1 to −1 were calculated, in a supercell of 60 atoms whose images lie 12.0 Å apart. There, at one mean-value k-point, away from Γ, VASP relaxed twelve defect structures with PBEsol, and then, with r²SCAN+rVV10, the best at each charge that the defect held. A relaxation stops, often at its first step in the second functional, once it is predicted to gain under 4 meV more in the first or 8 meV in the second, and that gain is counted. One that runs out of steps may have up to 50 meV left. The size correction (after Kumagai and Oba) uses a static permittivity of 12.7 to 16.7 by axis. Of two sites it is on the one that is lowest at a charge of +1, by 0.41 eV in PBEsol. Its other charges were started only there, and on another site its levels may differ.", "Each charge's spin was chosen at a k-point that splits degenerate levels, and in PBEsol unless another came close there, so a higher one may be the true one. Only the nearest neighbours are listed, so longer bonds may be left out.", "The remaining notes are on the crystal's structure and ground state.", "The gap in r²SCAN+rVV10 is typically 20 to 30% too narrow, by our tests."], "caution": "Some of these results are doubtful; see the notes after them.", "structure": {"cell": {"a": 8.282, "c": 21.805}, "sites": [["Sr", "3a", 0, 0, 0], ["Ca", "6c", 0, 0, 0.333], ["Ca", "18f", 0.0006, 0.335, 0.7816], ["As", "18f", 0.0008, 0.3375, 0.9224]], "relaxed_in": "r²SCAN+rVV10", "starting_structure": "a calculated one from the Alexandria database"}, "values": {"host_band_gap_eV": 2.05, "stable_charges": null, "transition_levels": [{"charges": "+1/0", "above_valence_band_eV": null, "below_conduction_band_eV": null}]}, "ground_state": {"method": "r²SCAN+rVV10", "program": "our DFT code", "energy_above_hull_meV_per_atom": 20, "magnetic_order": "none"}, "notes_on_the_results": {"notes": ["VASP then ran HSE06 on three of the defect's structures and on the perfect cell, with the atoms held. Those are the states that were stable in r²SCAN or might become so, with any other spin that lay lowest in PBEsol but that neither of the two could hold, and the hybrid hasn't tested any other charge. The valence-band top is the perfect cell's highest level, moved by r²SCAN's step from its k-point to the true top, and the gap of 2.0 eV is HSE06's by our DFT code.", "The study in r²SCAN has these doubts. At a charge of 0 the electron settles on La, whose empty 4f levels r²SCAN puts too low, so that charge's energy and levels aren't settled. The hybrid ran only on its structures, so a level beside a charge of 0 isn't settled here either.", "A carrier is widely spread in the hybrid. In so small a cell its exchange with itself and the size correction then make its level too deep, so that isn't settled.", "A charge of −1 isn't counted, since its last carriers are probably the band's own, which only so small a cell holds near the defect.", "As the Fermi level rises through the gap, the defect's charge seems to go from +1 to 0, then −1. (+1/0) isn't settled, and came out 1.79 eV above the valence-band top and 0.26 eV below the conduction-band bottom. (0/−1) isn't settled, and came out 1.99 eV above the valence-band top and 0.05 eV below the conduction-band bottom.", "Counting from the valence-band top, the study from r²SCAN+rVV10's energies, in the same gap, has (+1/0) at 1.89 eV. Not all of that study's levels are settled.", "At a charge of +1, it has 6 As at 3.17 Å and 6 Ca at 3.82 Å, where Ca had 6 As at 3.22 Å and 6 Ca at 3.73 Å. At a charge of 0, with one unpaired electron and 39% of the atoms' spin on one La, it has 6 As at 3.17 to 3.20 Å and 6 Ca at 3.82 Å, where Ca had 6 As at 3.22 Å and 6 Ca at 3.73 Å. At a charge of −1, with two unpaired electrons and 35% of the atoms' spin on one La, it has 6 As at 3.21 Å and 6 Ca at 3.82 Å, where Ca had 6 As at 3.22 Å and 6 Ca at 3.73 Å.", "At a charge of −1 a carrier has a wide orbital, which in so small a cell gains up to 0.08 eV too much by exchange with itself, so it may be bound that much less.", "Where La has a partly filled d or f shell, its levels are less sure, since its structures and spins come from semilocal functionals, and a hybrid too can misplace such a shell. At a charge of −1 the extra electrons spread widely from each of the search's usual starting structures that settled in PBEsol, whose conduction band lies too low. So four distorted starting structures were relaxed again at a k-point where that band lies 0.08 eV higher. None gave a settled structure with those electrons localised in the gap. A DX centre isn't ruled out."], "on_the_method": {"known_error": "Twenty donors' levels were 0.13 eV from measured ones on average, but the eight deeper than 0.1 eV were 0.3 off and the worst 1.2."}}, "run_times": {"this_property": ["Our DFT code, r²SCAN single point, 2 runs (15 atoms): 11 s (3×3×3 k-mesh) and 18 s (98 k-points) on 4 vCPUs (AMD EPYC).", "Our DFT code, r²SCAN single point with band energies, 2 runs (15 atoms, 3×3×3 k-mesh): 10 s (bands at 31 k-points) and 11 s (bands at 44 k-points) on 16 vCPUs (AMD EPYC).", "Our DFT code, r²SCAN single point with band energies (15 atoms, 3×3×3 k-mesh, bands at 7 k-points): 15 s on 4 vCPUs (AMD EPYC).", "Our DFT code, HSE06 single point with band energies (15 atoms, 3×3×3 k-mesh, bands at 4 k-points): 1.8 min on 16 vCPUs (AMD EPYC).", "Our DFT code, r²SCAN single point with band energies (15 atoms, 4×4×4 k-mesh, bands at 4 k-points): 9 s on 4 vCPUs (AMD EPYC).", "Our DFT code, r²SCAN DFPT Γ-point phonons, permittivity and Born charges with their ground state (15 atoms, 50 k-points, further k-points of its own for the field's response): 70 s on 16 vCPUs (Intel Xeon).", "pydefect, finite-size charge corrections, 14 runs: 2 to 4 s each on 4 vCPUs, summing to 36 s.", "Its runs, timed or not, include those on the perfect crystal, and the semilocal search for the defect's structures."]}}